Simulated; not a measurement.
{"formula": "Nb2FeNi3", "space_group": "P6_3/mmc", "property": "magnetocrystalline anisotropy and orbital moments", "method": {"name": "r²SCAN with spin–orbit coupling, in the projected form, by second variation, summed by tetrahedra", "program": "dft", "known_error": "On 20 ferromagnetic metals in our tests, given their measured structures and orders, it had the measured easy direction for 16 and the anisotropy constant within a factor of two for 10, but another order can reverse its sign. r²SCAN has no unique form for spins that can tilt. On 60 random magnets with small cells, in the DFT code but with smearing, older PAW data and coarser k-meshes, the spin–orbit part in its multicollinear form, which we trust less, differed from the projected form's by a median of 21%, and had the other sign for 6. In the projected form, second variation came within 10% of self-consistent runs for 56 of the 58 of those that had both."}, "notes": ["The anisotropy is for 0 K, and includes the dipolar energy. We haven't tested the orbital moments against measurements.", "The remaining notes are on the crystal's structure and ground state.", "r²SCAN puts the magnetic metals Cr, Fe and Co too low in energy beside many of their compounds, so one that has been made can seem unstable, most of all where that element is among its competing phases.", "r²SCAN can give a metal moments that are too large, or that the real one lacks, and can choose the wrong order."], "values": {"anisotropy_constant_MJ_per_m3": -0.4, "anisotropy_energy_meV_per_magnetic_atom": -0.048, "easy_plane_at_right_angles_to": "c", "direction_is_clear_of_the_k_point_error": true, "field_that_turns_it_out_of_the_plane_T": 1.6, "spin_magnetisation_T": 0.61, "orbital_moments_μB": {"spins along c": {"Fe": 0.049, "Ni": 0.028}, "spins along a": {"Fe": 0.049, "Ni": 0.026}}}, "structure": {"cell": {"a": 4.848, "c": 7.699}, "sites": [["Nb", "4f", "1/3", "2/3", 0.0617], ["Fe", "2a", 0, 0, 0], ["Ni", "6h", 0.8296, 0.6592, 0.25]], "relaxed_in": "r²SCAN", "starting_structure": "a calculated one from the Alexandria database"}, "ground_state": {"method": "r²SCAN", "program": "dft", "energy_above_hull_meV_per_atom": 51, "magnetic_order": "ferromagnetic"}, "notes_on_the_results": {"notes": ["Spin–orbit coupling is added to the collinear state by second variation. In r²SCAN the spin moments within atomic spheres are Fe 2.88, Ni 0.53 μB. The magnetic atoms are taken to be those of Fe and Ni.", "The spins lie in the plane at right angles to c. Along c they cost 0.048 meV per magnetic atom more, so K = −0.395 MJ/m³, to within about 0.029 from the k-points and how they are summed.", "In meV per magnetic atom, the energy along a less that along c is made of −0.055 from spin–orbit coupling in second variation with smearing, −0.004 from removing the smearing and +0.010 from the dipolar fields between the atoms (without a sample's shape). Half the change in each element's spin–orbit energy is Nb +0.001, Fe −0.072, Ni +0.015. That splits what two elements cause together equally between them, and would add up to the first part if second order were exact.", "Orbital moments are means over a site's atoms, projected on orthogonalised (Löwdin) atomic orbitals, in second variation, and positive where parallel to the atom's spin.", "As a magnet it has no easy axis, and so no magnetic hardness.", "The dipolar part is summed over the spin density of the run without spin–orbit coupling. It leaves out each atom's field on itself, taking an atom to be all the points that lie nearest to it.", "In its projected form, r²SCAN sees the spin density only along the direction that is being tested, so a tilt of the spins away from that direction has no exchange field.", "The finest k-mesh has 2,560 points. The directions' energies are summed on it by tetrahedra, which have no smearing but converge more slowly with the k-mesh. The density, the spin and orbital moments and the elements' shares have a Gaussian smearing of 0.1 eV. The PAW data and the cutoff, of 561 eV, are the defaults of the DFT code."]}, "run_times": {"this_property": ["r²SCAN single point (12 atoms, 320 k-points, spin-polarised): 57 s on 4 vCPUs (Intel Xeon).", "NumPy and SciPy, dipolar sum over the spin density: 11 s on 4 vCPUs (Intel Xeon).", "r²SCAN single point with force-theorem magnetic anisotropy, continued from the converged state (12 atoms, 320 k-points, 2,560-point k-mesh for the non-self-consistent bands, spin-polarised): 7.4 min on 4 vCPUs (Intel Xeon).", "Together these used 34 vCPU-minutes."]}}